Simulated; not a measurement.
{"material": "Cmcm YGe₃(010) on C2/m Nb₆C₅(021)", "family": "joints between two conductors", "design": {"substrate": "Nb6C5", "film": "YGe3", "fit": 1}, "method": "One abrupt interface between two stoichiometric slabs in vacuum, at 0 K, with the film strained to the substrate. Indices are on the axes of each space group's standard setting. Each crystal was relaxed beforehand in r²SCAN+rVV10 in VASP. The learned potential PET-MAD ranked its faces and endings, and with D3 chose the arrangement, and but for magnetic metals and some other magnets set the film's thinning and inner displacements and each slab's far face, which DFT holds as they are. r²SCAN+rVV10 in our DFT code (PAW, 480 eV, dipole correction) relaxed up to 6 Å on each side of the interface, and the same atoms of each slab alone, for up to three pairs of endings. The values are those of the pair with the highest work of separation less the cost of its two cuts, which is the potential's less what the bare slabs gain in DFT. That pair's bare film is then compared, by its shape, with a table, made once beforehand, of the substrates that this library's calculations relaxed for the same cut of its face. Here the most like of them lies clearly above the lowest in a cell that tiles this one, of those with no more paired anions. So the film is also started from that lowest slab, strained to fit, and relaxed and run in the same way as the search's. It ends 0.40 J/m² lower, so the work of separation, the film's bare levels and the contact potential are that film's.", "check_against_measurements": {"summary": "The works were compared with published values for 30 pairs. The 6 pairs of solid elements, whose values rest on estimated surface energies, were 0.27 J/m² off (root mean square), but the 24 of a metal on a carbide, nitride or boride, mostly measured as liquid drops and then raised by 28% (the median by which the solid metals' calculated surface energies exceed their liquids' measured surface tensions), were 1.3 J/m² too high on average, and their differences hardly beat predicting none (1.15 against 1.26 J/m²). The work functions of 41 faces, nearly all of elements, were 0.31 eV off, and 0.11 eV too low on average. Works between other compounds, and the distance, are unchecked. About a fifth of the library was added after this comparison: most of its magnets, ordered alloys and semimetals, every crystal of over 24 atoms, and those with Pr, Nd or a noble gas.", "properties": {"work of separation": {"bar": "missed, with an error in a change of 1.18 J/m², against a bar of 0.45 and 1.44 for predicting no change", "least_change_taken_as_resolved": "1.45 J/m²"}, "contact potential": {"bar": "missed, with an error in a change of 0.41 eV, against a bar of 0.30 and 0.82 for predicting no change", "least_change_taken_as_resolved": "0.45 eV"}}}, "warnings": ["Nothing tests how far the two crystals would react in time, or whether this interface could be grown. Other faces, endings or oxygen contents can give very different values."], "caution": "Some of these results are doubtful; see the notes after them.", "substrate": {"formula": "Nb6C5", "space_group": "C2/m", "lattice_lengths_A": [5.478, 9.474, 5.469], "face": "(021)", "cells_in_the_ending": 1, "outer_planes_before_relaxing": "NbC, NbC at 0.7 Å, Nb at 1.0 Å, C at 1.4 Å", "on_the_relaxed_bare_face": "each element's outermost atom lies at a depth of 0.0 Å for Nb and 0.1 Å for C", "bare_work_function_eV": 3.44}, "film": {"formula": "YGe3", "space_group": "Cmcm", "lattice_lengths_A": [3.998, 21.045, 3.886], "face": "(010)", "cells_in_the_ending": 1, "outer_planes_before_relaxing": "Ge₂, Y at 2.3 Å", "on_the_relaxed_bare_face": "each element's outermost atom lies at a depth of 0.0 Å for Ge and 2.8 Å for Y", "note": "The lattice lengths are the unstrained crystal's, and the bare levels the strained film's.", "bare_work_function_eV": 4.86}, "fit": "5 cells of YGe₃(010) on 2 of Nb₆C₅(021), with [10-1] along [100], in 76.7 Å² and 168 atoms; the film is strained by +1.6% and −2.9% in the plane and +0.5% along its normal", "values": {"work_of_separation_J_per_m2": null, "shortest_distance_across_A": null, "contact_potential_eV": null}, "standard_errors": {}, "definitions": {"work_of_separation_J_per_m2": "The energy to part the interface into two relaxed slabs, with the film still strained.", "shortest_distance_across_A": "The shortest distance between an atom of the substrate and one of the film.", "contact_potential_eV": "The film's work function less the substrate's, on the bare faces that join."}, "search": ["Nb₆C₅ ends, before relaxing and in one cell of its face, in NbC, NbC at 0.7 Å, Nb at 1.0 Å, C at 1.4 Å", "YGe₃ ends, before relaxing and in one cell of its face, in Ge₂, Y at 2.3 Å"], "other_endings": null, "bonding": null, "structure": {"cell_A": [[5.478, 0.0, 0.0], [-1.794, 13.994, 0.0], [0.0, 0.0, 48.0]], "symbols": "Nb C Nb C Nb C Nb C Nb C Nb Nb C Nb C Nb C Nb C Nb C Nb Nb C Nb C Nb C Nb C Nb C Nb Nb C Nb C Nb C Nb C Nb C Nb Nb C Nb C Nb C Nb C Nb C Nb Nb C Nb C Nb C Nb C Nb C Nb Nb C Nb C Nb C Nb C Nb C Nb Nb C Nb C Nb C Nb C Nb C Nb Ge Ge Y Ge Ge Y Ge Ge Ge Ge Y Ge Ge Y Ge Ge Ge Ge Y Ge Ge Y Ge Ge Ge Ge Y Ge Ge Y Ge Ge Ge Ge Y Ge Ge Y Ge Ge Ge Ge Y Ge Ge Y Ge Ge Ge Ge Y Ge Ge Y Ge Ge Ge Ge Y Ge Ge Y Ge Ge Ge Ge Y Ge Ge Y Ge Ge Ge Ge Y Ge Ge Y Ge Ge", "substrate_atoms": 88, "positions_from_the_learned_potential_A": [[0.2, 5.59, 7.17], [1.03, 3.77, 7.35], [1.86, 1.8, 7.76], [1.82, 6.65, 7.77], [2.76, 4.66, 8.29], [3.63, 2.63, 8.39], [4.42, 0.57, 8.8], [4.6, 5.59, 8.98], [-0.14, 3.51, 9.26], [0.89, 1.56, 9.59], [0.86, 6.59, 9.9], [2.77, 2.46, 10.57], [3.64, 0.49, 10.75], [3.73, 5.5, 11.08], [4.56, 3.46, 11.34], [0.04, 1.48, 11.55], [-0.01, 6.41, 11.93], [0.86, 4.35, 12.29], [1.82, 2.37, 12.52], [2.63, 0.31, 12.75], [2.74, 5.34, 13.09], [3.6, 3.4, 13.33], [4.61, 6.22, 14.02], [0.0, 4.28, 14.25], [1.01, 2.31, 14.59], [1.82, 0.26, 14.82], [1.87, 5.26, 15.06], [2.73, 3.2, 15.44], [3.6, 1.16, 15.81], [3.64, 6.15, 16.0], [4.47, 4.1, 16.29], [-0.01, 2.12, 16.61], [0.87, 0.2, 16.8], [1.85, 3.01, 17.52], [2.74, 1.06, 17.77], [2.81, 6.11, 18.08], [3.61, 4.03, 18.36], [4.63, 2.06, 18.62], [-1.79, 13.98, 18.91], [-0.12, 4.97, 19.22], [0.85, 2.94, 19.63], [1.79, 0.77, 19.69], [1.7, 5.95, 20.02], [2.58, 4.04, 20.25], [-0.7, 12.59, 7.17], [0.14, 10.77, 7.35], [0.96, 8.8, 7.76], [0.93, 13.65, 7.77], [1.86, 11.66, 8.29], [2.73, 9.62, 8.39], [3.52, 7.56, 8.8], [3.7, 12.58, 8.98], [-1.04, 10.5, 9.26], [-0.01, 8.56, 9.59], [-0.04, 13.58, 9.9], [1.87, 9.46, 10.57], [2.74, 7.49, 10.75], [2.84, 12.5, 11.08], [3.67, 10.45, 11.34], [-0.86, 8.47, 11.55], [-0.91, 13.41, 11.93], [-0.03, 11.35, 12.29], [0.92, 9.37, 12.52], [1.73, 7.31, 12.75], [1.84, 12.34, 13.09], [2.71, 10.4, 13.33], [3.72, 13.22, 14.02], [-0.9, 11.28, 14.25], [0.11, 9.31, 14.59], [0.92, 7.25, 14.82], [0.98, 12.27, 15.05], [1.86, 10.21, 15.39], [2.7, 8.13, 15.76], [2.77, 13.16, 16.0], [3.58, 11.11, 16.25], [-0.91, 9.12, 16.58], [-0.05, 7.14, 16.78], [0.98, 10.01, 17.42], [1.82, 8.06, 17.73], [2.01, 13.11, 18.08], [2.77, 11.03, 18.31], [3.74, 9.04, 18.51], [4.5, 6.97, 18.88], [-1.01, 11.92, 19.44], [-0.02, 9.96, 19.42], [0.76, 7.85, 19.6], [0.95, 12.85, 20.04], [1.67, 10.93, 20.14], [1.09, 2.51, 40.83], [3.83, 2.49, 40.79], [-0.19, 3.9, 38.33], [5.09, 1.1, 37.45], [3.82, 2.5, 35.84], [1.08, 2.5, 34.87], [5.09, 1.1, 32.62], [-0.19, 3.9, 32.55], [5.09, 1.1, 30.15], [-0.2, 3.91, 30.08], [3.82, 2.5, 27.84], [1.08, 2.5, 26.87], [-0.18, 3.89, 25.2], [2.59, 3.88, 24.02], [0.84, 2.38, 21.7], [3.71, 2.14, 21.69], [4.02, 5.31, 40.83], [1.28, 5.29, 40.79], [2.73, 6.7, 38.33], [2.54, 3.9, 37.45], [1.27, 5.3, 35.84], [4.01, 5.3, 34.87], [2.54, 3.9, 32.62], [2.73, 6.7, 32.55], [2.54, 3.9, 30.15], [2.73, 6.7, 30.08], [1.27, 5.3, 27.84], [4.01, 5.3, 26.87], [2.74, 6.65, 25.26], [0.02, 6.71, 24.36], [4.33, 5.5, 21.87], [1.41, 5.74, 21.98], [1.47, 8.11, 40.83], [4.21, 8.09, 40.79], [0.18, 9.5, 38.33], [-0.01, 6.7, 37.45], [4.2, 8.1, 35.84], [1.46, 8.1, 34.87], [-0.01, 6.7, 32.62], [0.18, 9.5, 32.55], [-0.01, 6.7, 30.15], [0.18, 9.5, 30.08], [4.2, 8.1, 27.84], [1.46, 8.1, 26.87], [0.26, 9.52, 25.28], [3.06, 9.43, 24.48], [1.8, 8.42, 21.97], [4.38, 8.13, 21.93], [-1.08, 10.91, 40.83], [1.66, 10.89, 40.79], [3.11, 12.3, 38.33], [2.92, 9.5, 37.45], [1.65, 10.9, 35.84], [-1.09, 10.9, 34.87], [2.92, 9.5, 32.62], [3.11, 12.29, 32.55], [2.92, 9.5, 30.15], [3.11, 12.3, 30.08], [1.65, 10.9, 27.84], [-1.09, 10.9, 26.87], [3.05, 12.3, 25.28], [0.25, 12.38, 24.45], [4.08, 10.85, 21.91], [1.57, 10.82, 22.66], [1.85, 13.71, 40.83], [-0.89, 13.69, 40.79], [2.36, 1.1, 38.33], [0.37, 12.3, 37.45], [-0.9, 13.7, 35.84], [1.84, 13.7, 34.87], [0.37, 12.3, 32.62], [2.36, 1.1, 32.55], [0.37, 12.3, 30.15], [2.35, 1.11, 30.08], [-0.9, 13.7, 27.84], [1.84, 13.7, 26.87], [2.32, 1.15, 25.24], [5.02, 1.09, 24.21], [1.54, 13.5, 21.87], [-1.22, 13.48, 21.92]], "relaxed_positions_A": [[0.2, 5.59, 7.17], [1.03, 3.77, 7.35], [1.86, 1.8, 7.76], [1.82, 6.65, 7.77], [2.76, 4.66, 8.29], [3.63, 2.63, 8.39], [4.42, 0.57, 8.8], [4.6, 5.59, 8.98], [-0.14, 3.51, 9.26], [0.89, 1.56, 9.59], [0.86, 6.59, 9.9], [2.77, 2.46, 10.57], [3.64, 0.49, 10.75], [3.73, 5.5, 11.08], [4.56, 3.46, 11.34], [0.04, 1.48, 11.55], [-0.01, 6.41, 11.93], [0.86, 4.35, 12.29], [1.82, 2.37, 12.52], [2.63, 0.31, 12.75], [2.74, 5.34, 13.09], [3.6, 3.4, 13.33], [4.61, 6.22, 14.02], [0.0, 4.28, 14.25], [1.01, 2.31, 14.59], [1.82, 0.26, 14.82], [1.87, 5.28, 15.04], [2.74, 3.21, 15.43], [3.6, 1.14, 15.81], [3.64, 6.16, 16.0], [4.45, 4.1, 16.26], [-0.02, 2.14, 16.58], [0.86, 0.21, 16.79], [1.85, 3.0, 17.5], [2.72, 1.06, 17.76], [2.82, 6.12, 18.09], [3.6, 4.04, 18.37], [4.63, 2.08, 18.6], [-1.77, 14.0, 18.89], [-0.16, 4.97, 19.35], [0.85, 2.98, 19.51], [1.77, 0.82, 19.71], [1.69, 5.94, 19.99], [2.52, 4.0, 20.26], [-0.7, 12.59, 7.17], [0.14, 10.77, 7.35], [0.96, 8.8, 7.76], [0.93, 13.65, 7.77], [1.86, 11.66, 8.29], [2.73, 9.62, 8.39], [3.52, 7.56, 8.8], [3.7, 12.58, 8.98], [-1.04, 10.5, 9.26], [-0.01, 8.56, 9.59], [-0.04, 13.58, 9.9], [1.87, 9.46, 10.57], [2.74, 7.49, 10.75], [2.84, 12.5, 11.08], [3.67, 10.45, 11.34], [-0.86, 8.47, 11.55], [-0.91, 13.41, 11.93], [-0.03, 11.35, 12.29], [0.92, 9.37, 12.52], [1.73, 7.31, 12.75], [1.84, 12.34, 13.09], [2.71, 10.4, 13.33], [3.72, 13.22, 14.02], [-0.9, 11.28, 14.25], [0.11, 9.31, 14.59], [0.92, 7.25, 14.82], [0.98, 12.28, 15.04], [1.85, 10.22, 15.4], [2.69, 8.14, 15.79], [2.77, 13.17, 16.0], [3.58, 11.11, 16.24], [-0.92, 9.14, 16.58], [-0.06, 7.18, 16.77], [0.99, 10.02, 17.45], [1.81, 8.07, 17.74], [2.02, 13.13, 18.08], [2.77, 11.05, 18.32], [3.74, 9.07, 18.55], [4.52, 6.98, 18.87], [-1.02, 11.96, 19.45], [-0.01, 9.99, 19.4], [0.77, 7.86, 19.62], [0.95, 12.88, 20.03], [1.67, 10.97, 20.16], [1.06, 2.51, 40.94], [3.8, 2.48, 40.9], [-0.23, 3.89, 38.44], [5.06, 1.1, 37.56], [3.79, 2.49, 35.94], [1.05, 2.49, 34.97], [5.06, 1.09, 32.73], [-0.22, 3.89, 32.66], [5.06, 1.09, 30.25], [-0.23, 3.9, 30.19], [3.79, 2.49, 27.94], [1.05, 2.49, 26.97], [-0.2, 3.89, 25.3], [2.57, 3.86, 24.1], [1.08, 2.19, 22.03], [3.81, 2.11, 21.68], [3.99, 5.3, 40.94], [1.25, 5.28, 40.9], [2.7, 6.69, 38.44], [2.51, 3.89, 37.56], [1.24, 5.29, 35.94], [3.98, 5.29, 34.97], [2.51, 3.89, 32.73], [2.7, 6.69, 32.66], [2.51, 3.89, 30.25], [2.7, 6.7, 30.19], [1.24, 5.29, 27.94], [3.98, 5.29, 26.97], [2.71, 6.64, 25.35], [-0.01, 6.7, 24.39], [4.25, 5.44, 21.93], [1.33, 5.7, 21.95], [1.44, 8.1, 40.94], [4.18, 8.08, 40.9], [0.15, 9.49, 38.44], [-0.04, 6.69, 37.56], [4.17, 8.09, 35.94], [1.43, 8.09, 34.97], [-0.04, 6.69, 32.73], [0.15, 9.49, 32.66], [-0.04, 6.69, 30.25], [0.15, 9.5, 30.19], [4.16, 8.09, 27.94], [1.43, 8.09, 26.97], [0.2, 9.5, 25.39], [2.99, 9.42, 24.58], [1.66, 8.4, 22.1], [4.3, 8.14, 21.93], [-1.11, 10.9, 40.94], [1.63, 10.88, 40.9], [3.08, 12.29, 38.44], [2.89, 9.49, 37.56], [1.62, 10.89, 35.94], [-1.12, 10.89, 34.97], [2.89, 9.49, 32.73], [3.08, 12.29, 32.66], [2.89, 9.49, 30.25], [3.08, 12.29, 30.19], [1.61, 10.89, 27.94], [-1.12, 10.89, 26.97], [3.01, 12.29, 25.38], [0.22, 12.36, 24.53], [4.12, 10.82, 21.92], [1.62, 10.86, 22.68], [1.82, 13.7, 40.94], [-0.92, 13.68, 40.9], [2.32, 1.1, 38.44], [0.34, 12.29, 37.56], [-0.93, 13.69, 35.94], [1.8, 13.69, 34.97], [0.34, 12.29, 32.73], [2.33, 1.09, 32.66], [0.34, 12.29, 30.25], [2.32, 1.1, 30.19], [-0.94, 13.69, 27.94], [1.8, 13.69, 26.97], [2.3, 1.13, 25.35], [4.99, 1.09, 24.34], [1.51, 13.48, 21.93], [-1.18, 13.51, 22.01]], "largest_force_eV_per_A": 0.046}, "notes_on_the_results": {"warnings": ["Alone, the slab of YGe₃ has rearranged, moving an atom of Ge by 1.5 Å. Its bare levels are that slab's, and the work is measured against it.", "The joined cell is the search's own, and wasn't started again from the lower bare film, so it may not be the lowest. A lower one would have a higher work, and could have another line-up and dipole.", "The comparison with measurements had each search's own bare slabs and joined cell, so it doesn't test a work that is found this way."], "why_null": "Values of work_of_separation_J_per_m2, shortest_distance_across_A, contact_potential_eV, other_endings and bonding that aren't known to be sound are left out."}, "run_times": ["structure search with the learned potential PET-MAD and D3 (168 atoms): 396 s on 16 vCPUs (Intel Xeon).", "r²SCAN+rVV10 relaxation of a slab in our DFT code, 7 runs (80 to 168 atoms): 129 to 1,865 s each on 16 vCPUs (AMD EPYC, Intel Xeon).", "r²SCAN+rVV10 single point of a slab in our DFT code, 7 runs (80 to 168 atoms): 50 to 855 s each on 16 vCPUs (Intel Xeon).", "r²SCAN+rVV10 relaxation of the film that starts from the table's slab in our DFT code (80 atoms): 155 s on 16 vCPUs (Intel Xeon).", "r²SCAN+rVV10 single point of the film that starts from the table's slab in our DFT code (80 atoms): 82 s on 16 vCPUs (Intel Xeon)."]}